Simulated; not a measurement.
{"formula": "Sr2PaNpS6", "space_group": "P2_1/c", "property": "Mössbauer parameters", "of": {"nucleus": "237Np"}, "method": {"name": "r²SCAN+rVV10", "program": "dft", "known_error": "In our tests its isomer shifts missed 6 measured ones by 6 mm/s on average, of a range of 92."}, "notes": ["The parameters are for atoms at rest. They are calculated with harder PAW data than usual. Velocities are for the γ ray of 59.54 keV. The coupling is eQVzz, for the ground level's tabulated quadrupole moment Q of +3886 mb (Stone, IAEA, INDC(NDS)-0833, 2021).", "The isomer shift is against NpAl₂, from the density at the nucleus by a straight line that is fitted to the measured shifts of 6 sites. So few sites, of which only one is in a metal, make the known error itself unsure. The one of Np(VI) was missed by 16 mm/s when it was left out of the fit. We haven't compared this nucleus's calculated couplings with measured ones.", "Spin–orbit coupling is left out, which can move the gradients at and beside Pa and Np. In our tests it moved some heavy elements' by next to nothing, and Bi's in Bi₂Se₃ by over half.", "The gradients are those of the magnetic state, whose order, uneven filling of the orbitals or slight distortion can give a site a gradient or an asymmetry that the structure's symmetry forbids.", "The remaining notes are on the crystal's structure and ground state.", "Few compounds of Pa have been made, so a missing competing phase is likelier than usual.", "A partly filled 5f shell has several states in r²SCAN, and a calculation can end in one that is up to 0.1 eV per atom above the lowest, with another gap and another ranking of the magnetic orders.", "The ground state's moments on neptunium are the spins alone, without the orbital moments that spin–orbit coupling brings. The real moments on neptunium, and their order, may be quite different, or they may vanish.", "r²SCAN puts the filled 5f levels of neptunium too high and the empty ones too low, so the real gap may be much wider than r²SCAN's.", "The ground state's two gaps alone don't show whether spin–orbit coupling has inverted the bands.", "With spin–orbit coupling a gap in r²SCAN+rVV10 is usually too narrow, unless the bands are inverted, so it needn't be nearer the real one than the gap without.", "r²SCAN+rVV10 can choose the wrong magnetic order, or give one to a crystal that really has none."], "caution": "The crystal's structure or ground state is in some doubt; see the notes after the results.", "structure": {"cell": {"a": 6.943, "b": 7.504, "c": 12.284, "beta": 124.12}, "sites": [["Sr", "4e", 0.2803, 0.0821, 0.7524], ["Pa", "2a", 0, 0, 0], ["Np", "2d", 0.5, 0, 0.5], ["S", "4e", 0.1209, 0.0449, 0.2437], ["S", "4e", 0.2467, 0.7006, 0.0673], ["S", "4e", 0.3679, 0.1859, 0.0599]], "relaxed_in": "r²SCAN+rVV10", "starting_structure": "a calculated one from the Alexandria database"}, "values": {"sites": {"Np": {"isomer_shift_mm_per_s": 19, "quadrupole_coupling_mm_per_s": null}}}, "ground_state": {"method": "r²SCAN+rVV10", "program": "dft", "energy_above_hull_meV_per_atom": 5, "magnetic_order": "ferromagnetic", "kind_of_order_is_decided_in_this_method": false}, "notes_on_the_results": {"notes": ["At Np the calculation gives a quadrupole coupling eQVzz of −20.24 mm/s, from Vzz = −10.3 at 48° to its shortest bond (to S) and η = 0.29, with Vzz in 10²¹ V/m².", "No quadrupole coupling is given as a value, since the f shell may be partly filled, and this calculation can't be relied on for which of its orbitals are filled.", "No hyperfine field is given, since at Np it usually comes mostly from the 5f electrons' orbital moment, which needs spin–orbit coupling.", "The remaining notes are on the crystal's structure and ground state.", "The magnetic order is undecided, since the states that were compared may fill their orbitals differently."]}, "run_times": {"this_property": ["r²SCAN+rVV10 single point with electric field gradients, with its SCF unconverged (20 atoms, 80 k-points, spin-polarised, 800 eV cutoff): 34 min on 16 vCPUs (Intel Xeon).", "r²SCAN+rVV10 single point with electric field gradients (20 atoms, 80 k-points, spin-polarised, 800 eV cutoff): 18 min on 16 vCPUs (Intel Xeon).", "Together these used 14 vCPU-hours."]}}